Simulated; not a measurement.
{"material": "amorphous Zr₇₄Hf₂₀Si₆ oxide", "family": "amorphous high-κ oxides", "design": {"base": "Zr", "second": "Si", "second_percent": 6, "third": "Hf", "third_percent": 20, "fourth": null, "fourth_percent": 0, "nitrogen": 0}, "nominal_atomic_percent": {"Hf": 6.67, "O": 66.67, "Si": 2.0, "Zr": 24.67}, "method": "One cell of this glass, which learned potentials quenched from the melt and DFT then relaxed. One cell's values scatter about the glass's. Springs kept the hot anions from pairing. So fast a quench leaves more disorder than a real glass has, and the composition may really crystallise or unmix. VASP then calculated the cells in r²SCAN+rVV10 at one k-point, without spin. A cell counts as relaxed if no force is over 0.15 eV/Å. A learned potential proposes how the ions follow a strain or a field, and directions in which it slides are pinned. That can leave one cell's modulus a fifth too high. The moduli are Voigt's averages, an upper bound. Neighbours are counted within 1.32 times the cation's usual distance to its three nearest anions, and their means are over the cations. The mean bond length averages each kind of bond's median. The formation energy is from the elements' crystals and molecules, whose runs had their own cutoff and k-meshes, with no correction. The electrons' responses are plain r²SCAN's. The spectrum is of independent electrons on a finer mesh, with the empty bands raised by HSE06's shift. Tauc's line is fitted where α is 30,000 to 200,000 per cm, and no gap is given where it ends well below the cells' lowest transitions. The index is at 633 nm, from ε∞ in a finite field, with that spectrum's dispersion.", "check_against_measurements": {"summary": "Against measurements on dense films and bulk glasses of oxides and oxynitrides, this method's mean error, and its root-mean-square error in a change, were: density 1% low and 5% (45 cases); Young's modulus 18% low and 21% (29 cases); index 1% high and 3% (34 cases); dielectric constant κ 3% low and 37% (76 cases); Tauc gap 13% low and 23% (31 cases, and 1 with no value). Over amorphous materials of all sorts, they were 1% high and 2% for 50 bond lengths, and 1% high and 13% for 53 coordination numbers. No formation energy or thermal conductivity was compared.", "properties": {"density": {"bar": "met", "least_change_taken_as_resolved": "12%"}, "Young's modulus": {"bar": "missed, with an error in a change of 21% (23% among films), against a bar of 11% and 64% for predicting no change", "least_change_taken_as_resolved": "26%"}, "refractive index": {"bar": "missed, with an error in a change of 4.1% among films, against a bar of 3.5% and 19% for predicting no change", "least_change_taken_as_resolved": "7%"}, "dielectric constant κ": {"bar": "missed, with an error in a change of 37% (45% among films), against a bar of 15% and 90% for predicting no change", "least_change_taken_as_resolved": "57%"}, "Tauc gap": {"bar": "missed, with an error in a change of 23%, against a bar of 9% and 39% for predicting no change", "least_change_taken_as_resolved": "26%"}, "mean bond length": {"bar": "missed, with an error in a change of 2.7% among films, against a bar of 2% and 22% for predicting no change", "least_change_taken_as_resolved": "4%"}, "mean coordination number": {"bar": "missed, with an error in a change of 13% (15% among films), against a bar of 10% and 69% for predicting no change", "least_change_taken_as_resolved": "17%"}}}, "known_limit": "In the comparison with measurements, five of nine films with much La or Zr had a calculated κ of 1.6 to 1.8 times the measured one, though two of LaLuO₃ had a third too little. So a rise in κ that comes from adding either may not be real.", "atoms_in_the_cell": {"Hf": 7, "O": 68, "Si": 2, "Zr": 25}, "density_g_per_cm3": 6.353, "youngs_modulus_gpa": 144.703, "mean_coordination": 6.588, "mean_bond_length_angstrom": 2.115, "formation_energy_ev_per_atom": -3.64, "bulk_modulus_gpa": 120.193, "shear_modulus_gpa": 55.683, "failures": [], "structure_from_the_learned_potential": {"cubic_cell_side_angstrom": 10.716, "positions_angstrom": {"Hf": [[8.027, 10.568, 0.778], [3.813, 7.586, 1.286], [1.068, 6.196, 0.499], [1.913, 7.591, 5.802], [5.67, 9.773, 3.542], [2.269, 5.162, 3.742], [5.01, 6.678, 6.33]], "O": [[5.914, 8.104, 4.714], [1.704, 9.759, 5.756], [8.122, 8.995, 6.375], [9.142, 2.715, 9.066], [9.598, 10.675, 2.383], [4.077, 2.606, 6.136], [1.816, 3.834, 5.337], [6.592, 4.082, 9.667], [8.442, 4.252, 0.728], [7.375, 10.58, 4.469], [6.295, 2.17, 4.787], [1.748, 7.855, 1.413], [3.29, 10.093, 8.459], [7.434, 1.36, 2.025], [4.787, 10.688, 5.307], [7.819, 6.656, 9.792], [10.474, 5.44, 9.911], [1.389, 10.428, 0.422], [1.063, 7.795, 9.586], [1.339, 10.185, 3.061], [9.851, 2.62, 2.334], [7.045, 6.742, 6.774], [3.718, 8.225, 6.649], [6.017, 9.464, 7.875], [6.747, 1.143, 10.376], [3.98, 9.099, 2.617], [7.528, 6.482, 2.705], [8.67, 5.407, 4.774], [8.928, 3.042, 4.646], [1.458, 7.291, 3.876], [3.832, 6.328, 2.825], [1.083, 2.573, 10.564], [9.69, 0.593, 10.6], [0.515, 6.074, 5.987], [4.744, 0.763, 2.703], [0.27, 0.182, 8.249], [2.332, 2.008, 7.762], [2.019, 4.734, 1.513], [3.946, 3.872, 3.389], [9.325, 5.317, 7.575], [5.002, 3.971, 0.964], [5.908, 5.47, 4.751], [9.202, 8.99, 8.645], [7.038, 3.862, 2.827], [2.364, 6.456, 7.769], [6.941, 9.186, 10.259], [0.318, 8.199, 7.063], [6.976, 9.196, 2.078], [3.394, 3.928, 9.426], [9.422, 8.721, 0.742], [10.129, 2.469, 6.822], [3.981, 1.231, 0.037], [4.805, 4.957, 7.469], [7.54, 3.348, 7.147], [10.199, 6.406, 1.81], [3.211, 6.48, 10.374], [4.068, 9.204, 10.687], [0.994, 4.193, 7.843], [3.273, 5.936, 5.409], [5.654, 6.614, 0.887], [8.291, 0.767, 7.246], [2.263, 1.775, 2.006], [9.49, 8.218, 4.127], [10.408, 0.389, 4.962], [2.41, 1.195, 4.799], [0.25, 4.653, 3.657], [5.231, 1.016, 7.769], [5.129, 7.154, 8.639]], "Si": [[1.273, 0.078, 4.57], [8.681, 2.302, 7.552]], "Zr": [[7.611, 7.539, 0.941], [0.333, 6.303, 8.077], [9.176, 4.67, 2.724], [7.404, 8.106, 8.316], [5.579, 5.327, 2.67], [7.84, 7.313, 4.863], [8.54, 4.741, 9.347], [0.068, 8.385, 2.677], [10.526, 4.251, 5.693], [6.832, 2.974, 0.797], [0.592, 2.286, 8.641], [3.379, 0.57, 6.814], [5.244, 10.69, 9.529], [2.968, 4.016, 7.082], [8.654, 1.26, 3.669], [3.016, 3.113, 0.576], [4.263, 2.094, 4.2], [9.989, 9.857, 6.751], [4.925, 5.244, 9.561], [6.556, 0.018, 6.404], [3.261, 8.052, 8.773], [3.182, 10.671, 1.47], [7.116, 3.897, 5.259], [0.278, 1.292, 1.396], [0.002, 9.574, 9.884]]}}, "structure_relaxed_by_dft": {"cubic_cell_side_angstrom": 10.69, "positions_angstrom": {"Hf": [[8.011, 10.529, 0.769], [3.807, 7.565, 1.281], [1.056, 6.191, 0.502], [1.889, 7.577, 5.76], [5.649, 9.739, 3.522], [2.254, 5.145, 3.719], [4.982, 6.688, 6.305]], "O": [[5.885, 8.086, 4.723], [1.599, 9.725, 5.717], [8.106, 8.961, 6.358], [9.13, 2.69, 9.059], [9.558, 10.626, 2.38], [4.113, 2.624, 6.11], [1.815, 3.823, 5.311], [6.577, 4.064, 9.641], [8.414, 4.245, 0.729], [7.369, 10.501, 4.442], [6.335, 2.12, 4.769], [1.737, 7.858, 1.408], [3.276, 10.072, 8.457], [7.409, 1.347, 2.011], [4.778, 10.66, 5.28], [7.802, 6.627, 9.762], [10.457, 5.404, 9.888], [1.397, 10.408, 0.414], [1.058, 7.756, 9.575], [1.325, 10.203, 3.036], [9.809, 2.609, 2.337], [7.022, 6.72, 6.754], [3.674, 8.239, 6.627], [5.996, 9.433, 7.848], [6.74, 1.132, 10.337], [3.952, 9.074, 2.621], [7.498, 6.474, 2.726], [8.63, 5.392, 4.776], [8.904, 3.036, 4.661], [1.445, 7.262, 3.841], [3.822, 6.318, 2.825], [1.079, 2.564, 10.554], [9.674, 0.588, 10.575], [0.513, 6.069, 5.966], [4.757, 0.759, 2.69], [0.29, 0.19, 8.211], [2.354, 2.017, 7.736], [2.012, 4.738, 1.521], [3.945, 3.857, 3.376], [9.307, 5.299, 7.546], [4.983, 3.969, 0.959], [5.868, 5.449, 4.75], [9.183, 8.991, 8.617], [7.022, 3.846, 2.83], [2.383, 6.414, 7.745], [6.93, 9.152, 10.23], [0.335, 8.172, 7.079], [6.955, 9.152, 2.068], [3.377, 3.925, 9.4], [9.404, 8.705, 0.732], [10.113, 2.457, 6.814], [3.981, 1.237, 0.046], [4.807, 4.953, 7.444], [7.517, 3.327, 7.149], [10.13, 6.415, 1.789], [3.195, 6.458, 10.355], [4.071, 9.18, 10.668], [0.992, 4.181, 7.81], [3.258, 5.943, 5.384], [5.644, 6.601, 0.887], [8.281, 0.744, 7.224], [2.263, 1.78, 2.018], [9.511, 8.212, 4.165], [10.358, 0.448, 4.932], [2.414, 1.19, 4.812], [0.237, 4.654, 3.643], [5.222, 1.011, 7.741], [5.107, 7.146, 8.618]], "Si": [[1.242, 0.115, 4.548], [8.665, 2.28, 7.543]], "Zr": [[7.617, 7.497, 0.948], [0.348, 6.276, 8.057], [9.139, 4.661, 2.721], [7.391, 8.083, 8.298], [5.558, 5.313, 2.675], [7.831, 7.308, 4.864], [8.523, 4.718, 9.319], [0.048, 8.396, 2.648], [10.498, 4.239, 5.682], [6.809, 2.956, 0.793], [0.61, 2.288, 8.621], [3.391, 0.57, 6.809], [5.242, 10.649, 9.509], [2.977, 4.023, 7.056], [8.601, 1.266, 3.677], [3.013, 3.104, 0.579], [4.264, 2.08, 4.189], [9.988, 9.824, 6.709], [4.916, 5.234, 9.537], [6.554, 0.002, 6.37], [3.239, 8.03, 8.754], [3.172, 10.643, 1.469], [7.084, 3.888, 5.268], [0.274, 1.28, 1.413], [0.018, 9.564, 9.84]]}}, "run_times": ["melt and quench on the learned potential PET-MAD-S 1.6 (with VASP's single points, to correct its pressure), 6 runs (99 to 102 atoms): 6,125 to 12,467 s each on 4 vCPUs (AMD EPYC, Intel Xeon).", "r²SCAN+rVV10 relaxation in VASP, 6 runs (99 to 102 atoms): 270 to 744 s each on 16 vCPUs (AMD EPYC, Intel Xeon).", "r²SCAN response to a field in VASP, 4 runs (99 to 102 atoms): 1,592 to 3,982 s each on 16 vCPUs (AMD EPYC, Intel Xeon).", "r²SCAN+rVV10 force constants in VASP, 4 runs (99 to 102 atoms): 580 to 744 s each on 16 vCPUs (AMD EPYC, Intel Xeon).", "r²SCAN+rVV10 elastic constants in VASP, 6 runs (99 to 102 atoms): 766 to 1,335 s each on 16 vCPUs (AMD EPYC, Intel Xeon).", "HSE06 levels in VASP, 4 runs (99 to 102 atoms): 203 to 303 s each on 16 vCPUs (AMD EPYC, Intel Xeon).", "r²SCAN optical spectrum in VASP, 4 runs (99 to 102 atoms): 577 to 1,104 s each on 16 vCPUs (AMD EPYC)."]}